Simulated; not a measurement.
{"formula": "Co2NbGa", "space_group": "Fm-3m", "property": "plasma frequency and Fermi velocity", "method": {"name": "r²SCAN", "program": "The DFT code and BoltzTraP2 26.3.1", "known_error": "In our tests on 28 metals, its plasma frequencies missed the measured ones by 13% in the median and were mostly too high, most of all in the magnets Fe and FeSn, at 1.7 and 2.6 times the measured."}, "notes": ["BoltzTraP2 interpolated the bands from 145 irreducible k-points. The sums over the Fermi surface are at 300 K, without spin–orbit coupling. The plasma frequency is Drude's, unscreened. All electrons are taken to have one mean free path λ, which isn't calculated. Correlations that make electrons heavier are left out.", "These are the figures of the magnetic order that is given, and can change much with that order.", "The remaining notes are on the crystal's structure and ground state.", "r²SCAN can give a metal moments that are too large, or that the real one lacks, and can choose the wrong order."], "structure": {"cell": {"a": 5.924}, "sites": [["Co", "8c", 0.25, 0.25, 0.25], ["Nb", "4a", 0, 0, 0], ["Ga", "4b", 0.5, 0.5, 0.5]], "relaxed_in": "r²SCAN", "starting_structure": "a measured one from the Crystallography Open Database"}, "values": {"plasma_frequency_eV": 3.07, "rms_fermi_velocity_1e5_m_per_s": 4.88, "resistivity_times_mean_free_path_1e-16_ohm_m2": 25.7, "spin_polarisation_of_current_percent": 100}, "ground_state": {"method": "r²SCAN", "program": "dft", "energy_above_hull_meV_per_atom": 0, "magnetic_order": "ferromagnetic"}, "notes_on_the_results": {"notes": ["The mean plasma frequency is 3.07 eV for the majority spin and 0.00 eV for the minority spin, which add in squares. In these sums the two spins have 0.20 and 0.00 states per eV and atom. With one relaxation time, the current's spin polarisation is 100%, in favour of the majority spin."]}, "run_times": {"this_property": ["r²SCAN single point with band energies, 3 runs (4 atoms, 16×16×16 k-mesh, spin-polarised): from 48 s (bands at 56 k-points) to 60 s (bands at 320 k-points) on 4 vCPUs (AMD EPYC), summing to 2.7 min.", "BoltzTraP2, band interpolation and Boltzmann transport, 2 runs (4 atoms, 6 bands): 3 s (56 irreducible k-points) and 5 s (145 irreducible k-points) on 4 vCPUs (AMD EPYC).", "Together these used 11 vCPU-minutes."]}}